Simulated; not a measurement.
{"formula": "NaHSO4·H2O", "space_group": "Cc", "property": "surface energy and band edges", "of": {"face": "(0 2 1)", "terminations": ["Na, with 2 O at 0.32 Å beneath it as cut", "H, with O at 0.14 Å beneath it as cut"]}, "method": {"name": "r²SCAN on a slab, with HSE06 for the band edges that are marked so", "program": "dft", "known_error": "We haven't tested such a face's values against measurement."}, "notes": ["The cut breaks 8.0 Na–O (2.36 to 2.46 Å) and 1.6 H–O (1.00 Å) bonds per nm², besides 3.2 H···O (1.86 Å) hydrogen bonds, for the two new faces together.", "The slab's two sides differ, so its energy and stress are their means, and any pair of numbers is in the order of the terminations.", "The slab is bare and stoichiometric. A learned potential (PET-OMat) chose its cut and starting positions, from which r²SCAN relaxed it, with its middle held. A reconstruction may have been missed.", "The remaining notes are on the crystal's structure and ground state.", "The gap in r²SCAN is typically 20 to 30% too narrow, by our tests."], "caution": "Some of these results are doubtful; see the notes after them.", "structure": {"cell": {"a": 7.78, "b": 7.724, "c": 7.972, "beta": 117.27}, "sites": [["Na", "4a", 0, 0.0269, 0], ["H", "4a", 0.0531, 0.2599, 0.2955], ["H", "4a", 0.342, 0.3016, 0.7125], ["H", "4a", 0.3827, 0.0402, 0.4963], ["S", "4a", 0.0174, 0.3818, 0.7487], ["O", "4a", 0.0895, 0.2417, 0.6767], ["O", "4a", 0.1592, 0.4815, 0.3383], ["O", "4a", 0.3399, 0.0321, 0.0749], ["O", "4a", 0.4291, 0.1797, 0.3651], ["O", "4a", 0.4729, 0.3433, 0.7513]], "relaxed_in": "r²SCAN", "starting_structure": "a measured one from the Crystallography Open Database", "slab": {"atoms": 120, "thickness_A": 20.3, "surface_cell": {"a": 7.78, "b": 8.07, "gamma": 91.7}}}, "values": {"mean_surface_energy_J_per_m2": 0.3, "ionisation_energy_eV": null, "electron_affinity_eV": null, "mean_tensile_surface_stress_averaged_over_directions_N_per_m": 0.5, "outer_atoms_move_out_from_slab_middle_A": [{"Na": -0.46}, {"H": -0.57}]}, "ground_state": {"method": "r²SCAN", "program": "dft", "energy_above_hull_meV_per_atom": 0, "magnetic_order": "none"}, "notes_on_the_results": {"notes": ["Once relaxed, the slab seems to have an electric field inside, which tilts its levels from one face to the other. So its levels are unreliable, and aren't given as values.", "Relaxing forms new H–O bonds of 1.01 Å in place of severed ones.", "It moves H atoms by up to 1.5 Å, so the values are of a face that has rearranged, and may no longer end as it was cut.", "Another cut of this face, which the learned potential puts about as low or lower, wasn't calculated to the end or failed a check."]}, "run_times": {"this_property": ["The learned potential PET-OMat, first guess at the structure, which DFT may not use (20 atoms): 13 s on 4 vCPUs (AMD EPYC).", "The learned potential PET-OMat, screening and relaxations of candidate slabs, 5 runs (at most 128 atoms): from 3.1 min (1 face) to 13 min (12 faces) on 16 vCPUs (AMD EPYC), summing to 37 min.", "r²SCAN relaxation in a fixed cell, 6 runs (cell with vacuum): from 38 s (60 atoms, 9 k-points, 7 steps) to 1.8 min (120 atoms, 6 k-points, 16 steps) on 16 vCPUs (AMD EPYC), summing to 5.8 min.", "r²SCAN single point, 18 runs: from 17 s (60 atoms, 9 k-points, cell with vacuum) to 5.5 min (120 atoms, 49 k-points, cell with vacuum) on 16 vCPUs (AMD EPYC), summing to 17 min.", "r²SCAN single point, 7 runs: from 14 s (20 atoms, 56 k-points) to 43 s (60 atoms, 4 k-points, cell with vacuum) on 4 vCPUs, summing to 2.8 min.", "r²SCAN single point with band energies, 3 runs (9 k-points, bands at 20 k-points, cell with vacuum): from 64 s (100 atoms) to 88 s (120 atoms) on 16 vCPUs (AMD EPYC), summing to 3.6 min.", "r²SCAN single point with band energies, 2 runs (20 atoms, bands at 1 k-point): 12 s (30 k-points) and 12 s (45 k-points) on 4 vCPUs (AMD EPYC).", "HSE06 single point with band energies (20 atoms, 30 k-points, bands at 1 k-point): 15 s on 16 vCPUs (AMD EPYC).", "HSE06 single point, 3 runs (4 k-points, cell with vacuum): from 23 s (60 atoms) to 50 s (80 atoms) on 16 vCPUs (AMD EPYC), summing to 1.9 min.", "Together these used 18 vCPU-hours.", "These runs were for 8 cuts of its faces together."]}}